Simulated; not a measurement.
{"formula": "KLa2AgS4", "space_group": "Cmcm", "property": "spin–orbit splittings at the band edges", "method": {"name": "r²SCAN with spin–orbit coupling", "program": "dft", "known_error": "In our tests on 11 semiconductors with no atom heavier than tellurium, r²SCAN's split-off energies were typically 5% under the measured ones (in Carrier and Wei, arXiv:cond-mat/0403409), while its gaps are usually too narrow, and its spin splittings have had only one test against measurement (Sakano et al., arXiv:1205.3005)."}, "notes": ["The bands, and so the gap, were made self-consistent with spin–orbit coupling, with no atom moved.", "The crystal has an inversion, which with time reversal keeps every level twofold, so no band's spins are split.", "Coordinates of k are in the reciprocal axes of the conventional cell.", "The remaining notes are on the crystal's structure and ground state.", "r²SCAN+rVV10 puts Cu's and Ag's filled d levels too high, so such a compound's gap is typically 0.6 to 1.1 eV too narrow, and can close."], "structure": {"cell": {"a": 4.219, "b": 13.938, "c": 14.466}, "sites": [["K", "4c", 0, 0.1135, 0.25], ["Ag", "4c", 0, 0.8413, 0.25], ["La", "8f", 0, 0.3674, 0.0644], ["S", "4a", 0, 0, 0], ["S", "4c", 0, 0.4434, 0.25], ["S", "8f", 0, 0.2653, 0.6086]], "relaxed_in": "r²SCAN+rVV10", "starting_structure": "a calculated one from the Alexandria database"}, "values": {"r²SCAN_gap_without_the_coupling_eV": 1.83, "r²SCAN_gap_with_the_coupling_eV": 1.82, "valence_top_at": "Γ", "conduction_bottom_at": "zone-boundary point k = (0, 1, 0)", "valence_spin_splitting_meV": 0, "valence_spin_splitting_coefficient_α_eV_Å": 0, "conduction_spin_splitting_meV": 0, "conduction_spin_splitting_coefficient_α_eV_Å": 0}, "ground_state": {"method": "r²SCAN+rVV10", "program": "dft", "energy_above_hull_meV_per_atom": 19, "magnetic_order": "none"}, "notes_on_the_results": {"notes": ["Without the coupling, neither edge is a threefold level that lies clear of the other bands, so no split-off energy is given."]}, "run_times": {"this_property": ["r²SCAN single point, 2 runs (16 atoms): 14 s (24 k-points) and 17 s (96 k-points) on 4 vCPUs.", "r²SCAN single point with band energies (16 atoms, 24 k-points, bands at 60 k-points): 11 s on 16 vCPUs (AMD EPYC).", "r²SCAN single point with band energies (16 atoms, 24 k-points, bands at 10 k-points): 12 s on 4 vCPUs (AMD EPYC).", "r²SCAN+SOC single point with band energies (16 atoms, 24 k-points, with a search for the band edges over many further k-points): 21 s on 16 vCPUs (AMD EPYC).", "Together these used 11 vCPU-minutes."]}}